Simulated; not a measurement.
{"formula": "Sc8As3PS4", "space_group": "R-3m", "property": "Bader charges", "method": {"name": "r²SCAN, with Bader's analysis of the density", "program": "our DFT code", "known_error": "In our tests on over 100 crystals, our DFT code's and VASP's mean charges of an element differed by 0.01 e in the median, and by about 0.3 e at most, in perchlorates, where our DFT code's match a calculation with all the electrons."}, "notes": ["A Bader charge is not an oxidation state: in a salt it's usually smaller, and in an alloy it also counts how the atoms share the space.", "Our own script averages the atoms' charges, and gives any maximum of the density on a bond between two like atoms of a non-metal or metalloid to those atoms.", "Electrons between the atoms, as in an electride, count as an atom's unless the density has a maximum there."], "values": {"mean_charges_e": {"Sc": 1.67, "As": -1.76, "P": -1.89, "S": -1.54}, "mean_basin_volumes_Å3": {"Sc": 10.8, "As": 28.5, "P": 27.2, "S": 25.8}}, "structure": {"cell": {"a": 7.541, "c": 18.449}, "sites": [["Sc", "6c", 0, 0, 0.2506], ["Sc", "18h", 0.1635, 0.8365, 0.5824], ["As", "9d", 0.5, 0, 0.5], ["P", "3b", 0, 0, 0.5], ["S", "3a", 0, 0, 0], ["S", "9e", 0.5, 0, 0]], "relaxed_in": "r²SCAN", "starting_structure": "a calculated one from the Alexandria database"}, "ground_state": {"method": "r²SCAN", "program": "our DFT code", "energy_above_hull_meV_per_atom": 9, "magnetic_order": "none"}, "run_times": {"this_property": ["Our DFT code, r²SCAN single point with Bader charges (16 atoms, 9×9×9 k-mesh): 21 s on 16 vCPUs (AMD EPYC)."]}}